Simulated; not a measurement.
{"formula": "Ag2CdF6", "space_group": "P-1", "property": "refractive index and optical absorption", "method": {"name": "r²SCAN by independent particles, moved to HSE06's gap, without excitons, local fields, phonons or spin–orbit coupling", "program": "dft", "known_error": "We have no test on magnets, and in our tests on 54 other crystals with direct gaps over 1.2 eV, it missed the refractive index measured below the gap by 3% on average."}, "notes": ["The onsets share the error of HSE06's gap. We have no test on such magnets, and in our tests on 44 magnetic insulators of 3d metals HSE06 missed the measured gap by 0.7 eV on average.", "The remaining notes are on the crystal's structure and ground state.", "r²SCAN can choose the wrong magnetic order, or give one to a crystal that really has none."], "caution": "Some of these results are doubtful; see the notes after them.", "values": {"refractive_index_at_long_wavelengths": 1.81, "electronic_permittivity": 3.31, "refractive_index_at_589_nm": 1.92, "refractive_index_at_589_nm_by_polarisation": {"at 38° from b": 1.65, "at 46° from a": 1.87, "at 38° from c": 2.26}, "birefringence_at_long_wavelengths": 0.441, "birefringence_at_589_nm": 0.612, "abbe_number": 6.0, "onset_of_direct_absorption_at_1_per_μm_eV": 2.94, "onset_above_band_gap_eV": 0.08, "onset_of_direct_absorption_at_10_per_μm_eV": 2.96, "direct_absorption_at_589_nm_per_μm": 0, "efficiency_of_an_ideal_solar_cell_0.5_μm_thick_by_direct_absorption_percent": 5.2}, "structure": {"cell": {"a": 3.915, "b": 5.48, "c": 6.228, "alpha": 104.42, "beta": 105.38, "gamma": 98.21}, "sites": [["Ag", "2i", 0.3501, 0.3338, 0.6688], ["Cd", "1a", 0, 0, 0], ["F", "2i", 0.1305, 0.8883, 0.3332], ["F", "2i", 0.1932, 0.3894, 0.3284], ["F", "2i", 0.4704, 0.7584, 0.0123]], "relaxed_in": "r²SCAN", "starting_structure": "a calculated one from the Alexandria database"}, "ground_state": {"method": "r²SCAN", "program": "dft", "energy_above_hull_meV_per_atom": 48, "magnetic_order": "antiferromagnetic"}, "notes_on_the_results": {"notes": ["Every transition is moved up by 1.74 eV, which makes the least direct gap 2.94 eV, as in HSE06. The band gap in HSE06 is 2.86 eV, and without phonons nothing is absorbed between the two.", "The transition across r²SCAN's least direct gap is weak: its Kane energy 2|p|²/m is 0.03 eV, as a mean over polarisations. No transition at that point up to 3.0 eV higher has a mean Kane energy of 1 eV. But absorption is strong just above that gap, so the transition across the least direct gap doesn't describe the edge.", "The polarisations' onsets lie close together: their spread, from where one reaches 1 per μm to where all do, is 0.01 eV.", "Up to 10 eV, the mean ε₂, smoothed by 0.1 eV, has peaks of 4.6 at 3.1 eV, 1.7 at 4.5 eV and 2.8 at 5.2 eV.", "The mean indices, the absorption, its onsets and the efficiency are from n and k averaged over the three principal polarisations, whose permittivities are the eigenvalues of the complex tensor. The electronic permittivity is the mean of those eigenvalues in the static limit, and so needn't be the mean index squared.", "Sunlight (AM1.5G) offers 2.7 mA/cm² above the band gap of 2.86 eV, of which a film 500 nm thick on a mirror, with no reflection at its front, absorbs 2.2 by direct transitions. With only the radiative loss of a perfect absorber with that gap, a film's efficiency would be 5.2%. That is as uncertain as the absorption near the edge.", "The shift exceeds the gap that it corrects, so the strength of the absorption near the edge is uncertain. Where that absorption is strong, the index is uncertain too, even at long wavelengths. In a magnet one shift for all transitions is crude, and those within an ion's own shell, which colour many such crystals, are missing.", "The remaining notes are on the crystal's structure and ground state.", "The crystal's relaxation began in space group C2/m with 9 atoms in the primitive cell, and didn't keep that symmetry.", "A non-collinear magnetic order, of which none was calculated, is likely to be lower.", "Without a U, the gap in r²SCAN of a compound with moments on an open d shell can be several times too narrow."]}, "run_times": {"this_property": ["HSE06 single point with band energies (18 atoms, 30 k-points, bands at 11 k-points, spin-polarised): 74 s on 16 vCPUs (Intel Xeon).", "PBEsol+U single point (18 atoms, 16 k-points, spin-polarised): 10 s on 4 vCPUs (Intel Xeon).", "PBEsol+U single point (18 atoms, 16 k-points, spin-polarised): 7 s on 16 vCPUs (Intel Xeon).", "PBEsol+U search for the lowest filling of the orbitals (18 atoms, 16 k-points, spin-polarised, light settings): 25 s on 4 vCPUs (Intel Xeon).", "HSE06 single point with band energies (18 atoms, 30 k-points, bands at 11 k-points, spin-polarised): 7.5 min on 16 vCPUs (Intel Xeon).", "r²SCAN single point with independent-particle optics, 2 runs (18 atoms, 180 k-points, spin-polarised): 2.6 min (1 k-point for the optics, 24 empty bands) and 56 min (53 empty bands, k·p interpolation between the k-points) on 4 vCPUs (Intel Xeon).", "Together these used 6.3 vCPU-hours."]}}